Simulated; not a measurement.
{"formula": "Fe3Co2", "space_group": "P4/mmm", "property": "plasma frequency and Fermi velocity", "method": {"name": "r²SCAN", "program": "The DFT code and BoltzTraP2 26.3.1", "known_error": "In our tests on 28 metals, its plasma frequencies missed the measured ones by 13% in the median and were mostly too high, most of all in the magnets Fe and FeSn, at 1.7 and 2.6 times the measured."}, "notes": ["BoltzTraP2 interpolated the bands from 1143 irreducible k-points. The sums over the Fermi surface are at 300 K, without spin–orbit coupling. The plasma frequency is Drude's, unscreened. All electrons are taken to have one mean free path λ, which isn't calculated. Correlations that make electrons heavier are left out.", "These are the figures of the magnetic order that is given, and can change much with that order.", "The remaining notes are on the crystal's structure and ground state.", "r²SCAN puts the magnetic metals Cr, Fe and Co too low in energy beside many of their compounds, so one that has been made can seem unstable, most of all where that element is among its competing phases.", "r²SCAN can give a metal moments that are too large, or that the real one lacks, and can choose the wrong order."], "caution": "The crystal's structure or ground state is in some doubt; see the notes after the results.", "values": {"plasma_frequency_eV": 6.15, "rms_fermi_velocity_1e5_m_per_s": 7.04, "resistivity_times_mean_free_path_1e-16_ohm_m2": 12.1, "lowest_plasma_frequency_eV": 6.03, "highest_plasma_frequency_eV": 6.37, "resistivity_times_mean_free_path_along_best_axis_1e-16_ohm_m2": 11.5, "resistivity_times_mean_free_path_along_worst_axis_1e-16_ohm_m2": 13.4, "spin_polarisation_of_current_percent": 89}, "structure": {"cell": {"a": 2.836, "c": 14.26}, "sites": [["Fe", "1a", 0, 0, 0], ["Fe", "1d", 0.5, 0.5, 0.5], ["Fe", "2g", 0, 0, 0.1996], ["Fe", "2g", 0, 0, 0.398], ["Co", "2h", 0.5, 0.5, 0.0994], ["Co", "2h", 0.5, 0.5, 0.2979]], "relaxed_in": "r²SCAN", "starting_structure": "a guess, made by putting other elements into another crystal's structure, and relaxing or resizing it with learned potentials"}, "ground_state": {"method": "r²SCAN", "program": "dft", "energy_above_hull_meV_per_atom": 4, "magnetic_order": "ferromagnetic"}, "notes_on_the_results": {"notes": ["The plasma frequency is 6.03 eV in the ab plane and 6.37 along c, with a root mean square of 6.15.", "The resistivity times λ is 11.5 × 10⁻¹⁶ Ω m² in the ab plane and 13.4 along c, with a harmonic mean of 12.1.", "The mean plasma frequency is 5.97 eV for the majority spin and 1.47 eV for the minority spin, which add in squares. In these sums the two spins have 0.13 and 0.20 states per eV and atom, with root-mean-square velocities of 10.9 and 2.17 × 10⁵ m/s. With one relaxation time, the current's spin polarisation is 89%, in favour of the majority spin.", "The remaining notes are on the crystal's structure and ground state.", "The crystal's relaxation moved far from the starting structure."]}, "run_times": {"this_property": ["r²SCAN single point with band energies, 11 runs (10 atoms, 864 k-points, spin-polarised): from 18 s (bands at 84 k-points) to 38 s (bands at 320 k-points) on 16 vCPUs (AMD EPYC), summing to 4.6 min.", "BoltzTraP2, band interpolation and Boltzmann transport, 4 runs (10 atoms, 18 bands): from 25 s (180 irreducible k-points) to 36 s (1,143 irreducible k-points) on 4 vCPUs (AMD EPYC), summing to 2.1 min.", "Together these used 82 vCPU-minutes."]}}